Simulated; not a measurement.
{"formula": "HfMnRu2", "space_group": "P4/mmm", "property": "electric field gradients and quadrupole couplings", "method": {"name": "r²SCAN", "program": "dft", "known_error": "In our tests on 74 crystals, none a known magnet or with a U, 83 quadrupole couplings lay typically 10% from the measured ones, but small ones can be far off, and in four salts with nearly degenerate d orbitals Fe's Mössbauer splittings were mostly 1.6 to 3 times too large."}, "notes": ["The gradients are for atoms at rest. Vzz is the tensor's principal value of largest size. A coupling is the size of eQVzz/h, for the isotope's tabulated quadrupole moment Q (Stone, IAEA, INDC(NDS)-0833, 2021).", "Spin–orbit coupling is left out, which can move the gradients at and beside Hf. In our tests it moved some heavy elements' by next to nothing, and Bi's in Bi₂Se₃ by over half.", "The gradients are those of the magnetic state, whose order, uneven filling of the orbitals or slight distortion can give a site a gradient or an asymmetry that the structure's symmetry forbids. Where it makes a site's atoms differ, the largest is given. An NQR line leaves out the hyperfine field of that order, which would split it.", "The remaining notes are on the crystal's structure and ground state.", "r²SCAN can give a metal moments that are too large, or that the real one lacks, and can choose the wrong order."], "caution": "Some of these results are doubtful; see the notes after them.", "values": {"sites": {"Hf": {"Vzz_1e21_V_per_m2": 0.37, "asymmetry": 0.0, "isotope": "177Hf", "quadrupole_coupling_size_MHz": 30.2, "highest_NQR_line_MHz": 6.47}, "Mn": {"Vzz_1e21_V_per_m2": 0.09, "asymmetry": 0.0, "Vzz_axis": "along c", "isotope": "55Mn", "quadrupole_coupling_size_MHz": 0.715, "highest_NQR_line_MHz": 0.215}, "Ru": {"Vzz_1e21_V_per_m2": -3.55, "asymmetry": 0.71, "isotope": "101Ru", "quadrupole_coupling_size_MHz": 39.5, "highest_NQR_line_MHz": 11.0}}}, "structure": {"cell": {"a": 4.376, "c": 3.182}, "sites": [["Hf", "1a", 0, 0, 0], ["Mn", "1c", 0.5, 0.5, 0], ["Ru", "2e", 0, 0.5, 0.5]], "relaxed_in": "r²SCAN", "starting_structure": "a calculated one from the Alexandria database"}, "ground_state": {"method": "r²SCAN", "program": "dft", "energy_above_hull_meV_per_atom": 16, "magnetic_order": "ferromagnetic"}, "notes_on_the_results": {"notes": ["At Mn, a coarser mesh of k-points changes the gradient by 22%.", "By Löwdin's projections, Mn's d orbitals hold 5.47 electrons, and dxy + dx²−y² − (dxz + dyz)/2 − dz² is −0.01, with z along the axis of Vzz. These counts move charge from anions to cations, so they compare only between sites with like neighbours, and to about 0.03 electron. A positive imbalance makes Vzz more positive, but uneven p orbitals, which aren't counted, often outweigh it.", "At Hf and Ru, a coarser mesh of k-points may change the gradient by up to a quarter, or by 0.04 × 10²¹ V/m² where it is small."]}, "run_times": {"this_property": ["r²SCAN single point with electric field gradients, 2 runs (4 atoms, spin-polarised): 29 s (6,084 k-points) and 70 s (16,200 k-points) on 16 vCPUs (AMD EPYC).", "r²SCAN single point (4 atoms, 3,456 k-points, spin-polarised): 71 s on 4 vCPUs (AMD EPYC).", "Together these used 31 vCPU-minutes."]}}